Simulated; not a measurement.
{"formula": "Mg3HgO4", "space_group": "Cmmm", "property": "point defect", "of": {"defect": "Ni on Mg's site", "site": ["Mg", "2a", 0, 0, 0]}, "method": {"name": "r²SCAN supercell at one k-point, searched from several starting structures in PBEsol, relaxed in VASP, given its energies by single points in our DFT code, corrected for its size, and set against HSE06's band edges", "program": "VASP 6.6.1 for the supercells' structures, with our DFT code for their energies, our DFT code for the band edges and the permittivity, and pydefect 0.10.1 for the correction", "known_error": "Twenty-nine levels of Ti to Cu, nearly all in tetrahedral semiconductors, were 0.2 eV from measured ones on average, but both in gaps of over 3.5 eV were 0.8 too high; formation energies were 0.5 eV off for Schottky and Frenkel pairs, nearly all in halides, and a like calculation of neutral oxygen vacancies was 0.8 eV off. All those tests but the oxygen vacancies' had VASP's energies for the supercells, and not our DFT code's. The cells weren't relaxed again in our DFT code, which would usually change the energies only slightly. A capture's relaxation and emission peak are more sensitive to that."}, "notes": ["Charges from +2 to −2 were calculated, in a supercell of 96 atoms whose images lie 10.8 Å apart. There, at one mean-value k-point, away from Γ, VASP relaxed 24 defect structures with PBEsol, and then, with r²SCAN, the best at each charge that the defect held. A relaxation stops, often at its first step in the second functional, once it is predicted to gain under 4 meV more in the first or 8 meV in the second, and that gain is counted. One that runs out of steps may have up to 50 meV left. The size correction (after Kumagai and Oba) uses a static permittivity of 18 to 22 by axis.", "An electron that might trap itself beside it wasn't sought. Only the nearest neighbours are listed, so longer bonds may be left out.", "The remaining notes are on the crystal's structure and ground state.", "The gap in r²SCAN is typically 20 to 30% too narrow, by our tests."], "caution": "Some of these results are doubtful; see the notes after them.", "structure": {"cell": {"a": 6.297, "b": 8.805, "c": 3.1}, "sites": [["Mg", "2a", 0, 0, 0], ["Mg", "4f", 0.25, 0.25, 0.5], ["Hg", "2b", 0.5, 0, 0], ["O", "4h", 0.2184, 0, 0.5], ["O", "4i", 0, 0.2371, 0]], "relaxed_in": "r²SCAN", "starting_structure": "a guess, made by putting other elements into a known structure and scaling its cell"}, "values": {"host_band_gap_eV": 2.15, "stable_charges": [2, 1, 0], "transition_levels": [{"charges": "+2/+1", "above_valence_band_eV": 1.02, "below_conduction_band_eV": 1.13}, {"charges": "+1/0", "above_valence_band_eV": 1.33, "below_conduction_band_eV": 0.81}], "formation_energy_with_fermi_level_at_valence_band_top_eV": {"+2": -2.15, "+1": -1.14, "0": 0.2}, "formation_energy_with_fermi_level_in_mid_gap_eV": -0.06, "growth_for_these_energies": {"chemical_potentials_from_elements_at_0_K_eV": {"Ni": -1.77, "Mg": -5.13}, "in_equilibrium_with": ["the phases into which the crystal would decompose, in its place", "elemental Hg", "solid MgO from the Materials Project", "solid MgHgO₂ (structure by analogy)", "solid Mg₆NiO₈ (structure by analogy)"]}, "unpaired_electrons": {"+2": 0, "+1": 1, "0": 2}, "capture_of_a_carrier": {"charge_before": 2, "captures": "electron", "zero_phonon_line_eV": 1.13, "relaxation_energy_eV": 0.73, "mean_phonon_energy_meV": 62, "huang_rhys_factor": 11.9, "classical_barrier_to_nonradiative_capture_eV": 0.05, "emission_peak_if_radiative_eV": null, "emission_width_at_300_K_eV": null}}, "ground_state": {"method": "r²SCAN", "program": "our DFT code", "energy_above_hull_meV_per_atom": 171, "magnetic_order": "none"}, "notes_on_the_results": {"notes": ["Aligned by the mean electrostatic potential, HSE06's valence-band top lies 0.74 eV below r²SCAN's, and its conduction-band bottom 0.17 eV above r²SCAN's, whose gap is 1.23 eV with the supercell's settings. These values leave out spin–orbit coupling, which narrows the ground state's gap by 0.05 eV. Unless it is said below, a deep level stays put while those edges move, so its depth changes by that edge's shift.", "The formation energies and levels are from single points in our DFT code with r²SCAN, at the same k-point, on the structures that VASP relaxed: the perfect cell's and the defect's at charges of +2, +1 and 0. The elements' energies are our DFT code's too, as the chemical potentials are. The structures, the spins, the orbitals that decide which states count and the relaxation that follows a capture are VASP's. So are r²SCAN's own gap and band edges above.", "At a charge of 0, with two unpaired electrons and 80% of the atoms' spin on one Ni, it has 6 O at 2.07 to 2.10 Å, where Mg had 6 O at 2.08 Å. At a charge of +1, with one unpaired electron and 72% of the atoms' spin on one Ni, it has 6 O at 1.93 to 2.12 Å, where Mg had 6 O at 2.08 Å. At a charge of +2, it has 6 O at 1.91 to 1.96 Å, where Mg had 6 O at 2.08 Å.", "By these energies the crystal can't form from O₂ at 1000 K and 1 bar (−1.10 eV for O), so, of the growths that its competing phases allow, the one that needs the least of that gas is taken, whether or not it is the best. These energies put the crystal 171 meV per atom above its competing phases of other formulas, so it is taken as level with them, which narrows the chemical potentials' range or fixes them.", "At a charge of +2 the defect can capture an electron from the conduction-band bottom, which frees 1.13 eV. The atoms then move, by 1.5 amu^½ Å in mass-weighted distance, and give 0.73 eV to phonons, so the emission peaks at 0.39 eV. Of that relaxation, 0.34 eV is the correction for the cell's size, mostly for the ions' polarisation beyond it. The motion and its forces are only those within the cell. By the forces that set off that motion, the phonons' mean energy is 62 meV, and so the Huang–Rhys factor is 12. That makes the band 0.50 eV wide at half its height in the cold, and 0.55 eV at 300 K. The two states' parabolas cross 0.05 eV up, which is the classical barrier to capture without light. Any error in HSE06's gap passes into these energies. Stiff modes rule the phonons' mean energy, so the Huang–Rhys factor is a lower bound. This isn't the light of a transition within Ni's own d or f shells, which wasn't calculated. By these energies so much of what the capture frees goes to phonons that it would hardly give light, so its peak and width are only for information. In our tests in GaN, this method's emission peaks were 0.15 to 0.9 eV too low.", "It didn't settle on every site, so a lower one may have been missed. Where Ni has a partly filled d or f shell, its levels are less sure, since r²SCAN misplaces such a shell.", "With the Fermi level less than 1.14 eV above the valence-band top its energy is below zero, so it would form until it had pushed the Fermi level back. No growth is in equilibrium with so unstable a crystal. Its own atoms' chemical potentials are on average 0.17 eV higher than those that are used, and one element's may be many times that, which would shift the formation energies, but not the levels."]}, "run_times": {"this_property": ["Our DFT code, r²SCAN single point, 5 runs: from 4 s (8 atoms, 120 k-points) to 86 s (96 atoms, 1 k-point, spin-polarised) on 4 vCPUs, summing to 4.3 min.", "Our DFT code, HSE06 single point with band energies (8 atoms, 225 k-points, bands at 4 k-points): 50 s on 16 vCPUs (AMD EPYC).", "Our DFT code, r²SCAN single point with band energies (8 atoms, 250 k-points, bands at 4 k-points): 4 s on 4 vCPUs (AMD EPYC).", "Our DFT code, r²SCAN DFPT Γ-point phonons, permittivity and Born charges with their ground state (8 atoms, 180 k-points, further k-points of its own for the field's response): 21 s on 16 vCPUs (AMD EPYC).", "pydefect, finite-size charge corrections, 23 runs: 2 to 3 s each on 4 vCPUs (AMD EPYC), summing to 47 s.", "Its runs, timed or not, include those on the perfect crystal, and any on an element, but not those behind its hull of competing phases."]}}